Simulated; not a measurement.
{"formula": "Ag4TiS5", "space_group": "I4", "property": "Bader charges", "method": {"name": "r²SCAN, with Bader's analysis of the density", "program": "our DFT code", "known_error": "In our tests on over 100 crystals, our DFT code's and VASP's mean charges of an element differed by 0.01 e in the median, and by about 0.3 e at most, in perchlorates, where our DFT code's match a calculation with all the electrons."}, "notes": ["Sites are numbered by element in the order of the structure's list, and are given only where an element's atoms differ by 0.05 e or more.", "A Bader charge is not an oxidation state: in a salt it's usually smaller, and in an alloy it also counts how the atoms share the space.", "Our own script averages the atoms' charges, and gives any maximum of the density on a bond between two like atoms of a non-metal or metalloid to those atoms.", "The remaining notes are on the crystal's structure and ground state.", "r²SCAN puts Cu's and Ag's filled d levels too high, so such a compound's gap is typically 0.6 to 1.1 eV too narrow, and can close."], "values": {"mean_charges_e": {"Ag": 0.54, "Ti": 1.83, "S": -0.8}, "charges_of_unlike_sites_e": {"S1": -0.86, "S2": -0.78}, "mean_basin_volumes_Å3": {"Ag": 18.5, "Ti": 9.6, "S": 23.0}}, "structure": {"cell": {"a": 7.842, "c": 6.465}, "sites": [["Ag", "8c", 0.0965, 0.3039, 0], ["Ti", "2a", 0, 0, 0.4742], ["S", "2a", 0, 0, 0.1222], ["S", "8c", 0.0916, 0.2743, 0.5913]], "relaxed_in": "r²SCAN", "starting_structure": "a calculated one from the Alexandria database"}, "ground_state": {"method": "r²SCAN", "program": "our DFT code", "energy_above_hull_meV_per_atom": 75, "magnetic_order": "none"}, "run_times": {"this_property": ["Our DFT code, r²SCAN single point with Bader charges (10 atoms, 192 k-points): 33 s on 4 vCPUs (Intel Xeon)."]}}